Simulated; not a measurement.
{"formula": "Sr6TeSe3S2", "space_group": "C2/m", "property": "band gap under pressure", "method": {"name": "r²SCAN+rVV10, from cells of slightly less and more volume with the shape and atoms relaxed, at 0 K", "program": "dft", "known_error": "In our tests of r²SCAN on nine mostly stiff crystals without moments, the gap's dE/d ln V was on average 1.0 eV from the measured one and its dE/dP 7 meV per GPa, though a soft crystal's error per GPa can be many times that."}, "notes": ["The slopes leave out spin–orbit coupling, which can change them.", "The remaining notes are on the crystal's structure and ground state.", "The gap in r²SCAN+rVV10 is typically 20 to 30% too narrow, by our tests.", "With spin–orbit coupling a gap in r²SCAN+rVV10 is usually too narrow, so it needn't be nearer the real one than the gap without."], "values": {"gap_slope_with_pressure_meV_per_GPa": -58.5, "gap_slope_with_log_volume_eV": 2.71, "least_direct_gap_slope_with_log_volume_eV": 2.61, "hydrostatic_bulk_modulus_GPa": 46.4}, "structure": {"cell": {"a": 19.232, "b": 4.412, "c": 8.846, "beta": 103.22}, "sites": [["Sr", "4i", 0.1696, 0, 0.5786], ["Sr", "4i", 0.1718, 0, 0.0929], ["Sr", "4i", 0.4969, 0, 0.736], ["Te", "2a", 0, 0, 0], ["Se", "2c", 0, 0, 0.5], ["Se", "4i", 0.3346, 0, 0.1693], ["S", "4i", 0.3317, 0, 0.663]], "relaxed_in": "r²SCAN+rVV10", "starting_structure": "a calculated one from the Alexandria database"}, "ground_state": {"method": "r²SCAN+rVV10", "program": "dft", "energy_above_hull_meV_per_atom": 30, "band_gap_eV": 2.32, "band_gap_with_spin_orbit_eV": 2.18, "magnetic_order": "none"}, "notes_on_the_results": {"notes": ["With 2% less and more volume (steps of 0.02 in ln V), and the shape and atoms relaxed, the pressure changes by +0.97 and −0.89 GPa, which is a bulk modulus of 46.4 GPa. Each 1% of volume changes a by 0.34%, b by 0.33% and c by 0.33%, and the angles too.", "The r²SCAN+rVV10 gap changes by −55 meV when squeezed and by +53 meV when stretched, so dE/d ln V is 2.71 eV and dE/dP is −58.5 meV per GPa.", "The least direct gap changes by −53 meV when squeezed and by +51 meV when stretched, so its dE/d ln V is 2.61 eV and its dE/dP is −56.4 meV per GPa."]}, "run_times": {"this_property": ["r²SCAN+rVV10 relaxation in a fixed cell, 7 runs (12 atoms, 120 k-points): from 13 s (1 step) to 22 s (3 steps) on 16 vCPUs (AMD EPYC), summing to 2.0 min.", "r²SCAN+rVV10 single point with band energies, 3 runs (12 atoms, bands at 33 k-points): from 7 s to 9 s (both of those: 24 k-points) on 16 vCPUs (AMD EPYC), summing to 25 s.", "Together these used 39 vCPU-minutes."]}}